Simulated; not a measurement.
{"step": "HCN* → CH* + N*", "covered_by": "CH*, 10 in the cell, or 9.8 a nm²", "face": "Ru(0001)", "about": "Part of a network of reactions for the thermal atomic layer deposition of Ru on itself. The slab was cut from the crystal at rev-vdW-DF2's lattice (a = 2.711, c = 4.276 Å), and is 6.4 Å thick, with its lowest 50% of atoms held. In rev-vdW-DF2's tests of this slab with Cl, CO and an adatom, a finer k-mesh than the energies' moved an energy of adsorption by up to 0.01 eV (0.5%), a wider cell (where the site was the same) by 0.01 eV (0.6%), and more held layers by 0.07 eV (3.3%), where the percentages are of those energies' mean size.", "method": "Plane-wave PAW DFT in our DFT code. rev-vdW-DF2 made the structures and vibrations, from starts that learned potentials proposed, and r²SCAN+rVV10, optB88-vdW and RPBE are single points on those structures. optB88-vdW is close kin to rev-vdW-DF2, so their agreement shows little. RPBE has no dispersion, so it binds large fragments too weakly, to the slab and to each other. A star marks what is adsorbed. Energies are electronic, with no zero-point energy unless they say so. PET-MAD ran with D3 dispersion. The slab is Ru64, with its lowest 32 atoms held, in a cell of 1.02 nm² by 22.5 Å, with a dipole correction. Its k-mesh is 2×2 shifted for structures and 3×3 shifted for energies, which are extrapolated from a Gaussian smearing of 0.2 eV. Each energy had a search for lower electronic states. rev-vdW-DF2's also tested for a magnet, and the other methods have spin only where it found one. In a bond or a structure the slab's atoms are marked (s) and the layer's (l), and z is from the slab's highest atom under the layer alone. Atoms count as bonded within 1.22 times the sum of their covalent radii plus 0.1 Å, and hollows of different stacking aren't told apart. Wavenumbers are with the slab held still, so by the reduced mass the stretch of a bond to one of its atoms is too low, by up to about half where that atom is much the lighter. The layer is held still too, so the stretch of a heavy atom's bond to one of its light atoms can be several times too low. The layer's copies are spectators, and whatever the equation names is added to them. Every structure has that same count, which stay whole on the slab but are arranged anew, and its energy is taken against the layer alone, as its own search arranged it, which needn't be the lowest way. What is added can squeeze the spectators into the rest of a small cell, which can cost more than on a wide face at this coverage. Only a metal atom that is added, bare or in a complex, may bond to spectators, and not if one of its ligands is their like. Any other bond to one counts as another species, and so as another step. Whether such a layer would form, or last at a process's temperature, isn't tested here. Each reactant and product is at its lowest found, in a cell of its own with the whole layer.", "the_layer_alone_in_rev-vdW-DF2": {"copies_by_their_bonds": {"C to 3 Ru": 10}}, "search": "The learned potential PET-MAD began 18 scans and 40 guesses with the bonds half made, tried tops in 64 further arrangements of the spectators, and refined the lowest. DFT tried 3 of its lowest paths, and a lower one may exist. Moves between sites, of the spectators too, are taken to be faster than the step.", "known_errors": ["Against 15 barriers of small molecules on Ru, Rh, Ir and NiAl, derived from measurements (three are those of functionals that match molecular beams, one of them RPBE), the mean absolute error was 0.41 eV (46% of the mean size) in rev-vdW-DF2, 0.50 (55%) in r²SCAN+rVV10, 0.35 (39%) in optB88-vdW and 0.16 (18%) in RPBE. On average rev-vdW-DF2 put the 7 from the gas 0.56 eV (77%) too low, the 5 splittings on the surface 0.29 eV (31%) too low and the 3 recombinations 0.28 eV (22%) too high. In rev-vdW-DF2, 29 differences between them of over 0.2 eV (0.87 on average) were 58% off, and 86% had the right sign. So rev-vdW-DF2 missed our pass mark (0.2 eV and 25%, with differences under 50% off and 85% right in sign). RPBE met it. Trends between faces are barely tested. No measured case had a halogen, a precursor or a large ligand, or was on Mo or a silicide.", "That check is of clean faces. Among spectators only two values were checked, water's binding among O on Ru and CO's barrier to burning among O on Rh (with 0.44 of a layer, against the measured 0.5), and the mean absolute error was 0.18 eV (20% of the mean size) in rev-vdW-DF2, 0.33 (37%) in r²SCAN+rVV10, 0.18 (21%) in optB88-vdW and 0.27 (30%) in RPBE. These are too few for a pass.", "A lower arrangement may exist. A fragment that is no step's reactant has seldom had such a start.", "Of 161 random states and tops on covered faces, a search twice as long from another seed found one lower by over 0.1 eV for 29 (18%), by 1.12 eV at most, and only a higher one for 25. It found one for 1 of the 2 that had none.", "In 14 random cases with no spin in the narrower cells, VASP's r²SCAN+rVV10 gave the saddles' heights over their two ends within 0.008 eV of this program's on average (1.0% of their mean size), and 0.04 eV at worst."], "outcome": "The top is a saddle that was converged on DFT's forces, with a negative curvature along its mode. DFT relaxations from its two sides gave the structures before and after it. Those could stop at 0.05 eV/Å, so either may be a shelf and no true minimum.", "top_above_the_reactants_eV": {"covered": {"rev-vdW-DF2": 0.8, "r²SCAN+rVV10": 0.84, "optB88-vdW": 0.88, "RPBE": 0.87, "range": "0.08 eV, 9% of their mean size (0.08 eV without RPBE)"}, "clean": {"rev-vdW-DF2": 0.64, "r²SCAN+rVV10": 0.68, "optB88-vdW": 0.64, "RPBE": 0.64}}, "top_above_the_free_molecule_eV": {"covered": {"rev-vdW-DF2": -0.61, "r²SCAN+rVV10": -0.73, "optB88-vdW": -0.41, "RPBE": 0.34, "range": "1.07 eV, 205% of their mean size (0.32 eV without RPBE)", "signs": "differ, but only by RPBE's"}, "clean": {"rev-vdW-DF2": -1.41, "r²SCAN+rVV10": -1.62, "optB88-vdW": -1.23, "RPBE": -0.57}}, "top_above_the_products_eV": {"covered": {"rev-vdW-DF2": 1.47, "r²SCAN+rVV10": 1.52, "optB88-vdW": 1.47, "RPBE": 1.45, "range": "0.07 eV, 5% of their mean size (0.05 eV without RPBE)"}, "clean": {"rev-vdW-DF2": 1.74, "r²SCAN+rVV10": 1.9, "optB88-vdW": 1.76, "RPBE": 1.7}}, "reaction_energy_eV": {"covered": {"rev-vdW-DF2": -0.67, "r²SCAN+rVV10": -0.68, "optB88-vdW": -0.59, "RPBE": -0.58, "range": "0.10 eV, 16% of their mean size (0.09 eV without RPBE)", "signs": "agree"}, "clean": {"rev-vdW-DF2": -1.1, "r²SCAN+rVV10": -1.22, "optB88-vdW": -1.12, "RPBE": -1.07}}, "rise_of_the_top_from_the_clean_face_eV": {"rev-vdW-DF2": 0.8, "r²SCAN+rVV10": 0.89, "optB88-vdW": 0.82, "RPBE": 0.91, "range": "0.11 eV, 13% of their mean size (0.09 eV without RPBE)", "signs": "agree"}, "rates": {"about": "By transition-state theory, at kT/h over the highest in free energy of the top and the two sides, with no tunnelling, diffusion or count of equivalent paths. Where two fragments meet, a constant is per site, and is to be multiplied by both coverages. The adsorbate's atoms vibrate harmonically on a rigid slab, with imaginary modes and those under 50 cm⁻¹ raised to that, which understates the entropy of what is loosely bound. They leave out the layer's own vibrations and the entropy of its arrangements.", "°C": [200, 300, 400], "forward": {"rev-vdW-DF2_zero_point_change_to_the_top_eV": -0.05, "rev-vdW-DF2_prefactor_over_the_top_at_300_°C_per_s": "5.5e+12", "log10_rate_constant_per_s": {"rev-vdW-DF2": [4.7, 6.2, 7.2], "r²SCAN+rVV10": [4.3, 5.8, 6.9], "optB88-vdW": [3.9, 5.5, 6.6], "RPBE": [4.0, 5.6, 6.7], "range": [0.8, 0.7, 0.6], "range_without_RPBE": [0.8, 0.7, 0.6]}}, "backward": {"rev-vdW-DF2_zero_point_change_to_the_top_eV": -0.03, "rev-vdW-DF2_prefactor_over_the_top_at_300_°C_per_s": "1.0e+13", "log10_rate_constant_per_s": {"rev-vdW-DF2": [-2.4, 0.3, 2.3], "r²SCAN+rVV10": [-2.9, -0.1, 1.9], "optB88-vdW": [-2.4, 0.3, 2.2], "RPBE": [-2.2, 0.5, 2.4], "range": [0.7, 0.6, 0.5], "range_without_RPBE": [0.5, 0.4, 0.4]}}, "from_the_gas": {"about": "Of an ideal gas that is trapped at every collision, and then either leaves or takes this step, on 15 sites a nm². It assumes a free way to where the path begins, which may be a ready hole in the layer, so the real chance may be orders of magnitude lower.", "collisions_per_site_and_s_at_10_Pa": [16000.0, 14000.0, 13000.0], "log10_chance_per_collision_if_the_way_in_is_free": {"rev-vdW-DF2": [0.0, 0.0, -0.1], "r²SCAN+rVV10": [0.0, 0.0, 0.0], "optB88-vdW": [-0.2, -0.7, -1.1], "RPBE": [-7.8, -7.1, -6.6], "range": [7.8, 7.1, 6.6], "range_without_RPBE": [0.2, 0.7, 1.1]}}}, "in_rev-vdW-DF2": {"apart": {"HCN*": "C to 2 Ru; N to 2 Ru", "CH*": "C to 3 Ru", "N*": "N to 3 Ru"}, "along_the_path": {"before": {"eV_against_the_top_on_the_structures_mesh": -0.77, "parting_C1–N3_Å": 1.35, "bonded": "C to 2 Ru; N to 3 Ru"}, "top": {"eV_against_the_top_on_the_structures_mesh": 0.0, "parting_C1–N3_Å": 1.88, "bonded": "C to 2 Ru; N to 3 Ru"}, "after": {"eV_against_the_top_on_the_structures_mesh": -1.19, "parting_C1–N3_Å": 2.74, "bonded": "C to 3 Ru; N to 3 Ru"}}, "at_the_top": {"bonds_to_the_slab_Å": {"C1–Ru(s)": [1.96, 2.0], "N3–Ru(s)": [1.92, 2.03, 2.06]}, "own_bonds_Å": {"C1–H2": 1.1}, "bader_charge_e": -0.96, "bader_charges_e": {"C1": -0.26, "H2": 0.08, "N3": -0.78}, "work_function_eV": {"the_layer_alone": 4.29, "with_it": 4.19}, "wavenumbers_cm-1": "490i 242 452 463 526 644 756 908 3026", "to_the_nearest_spectators_Å": ["N3–C(l) 2.76", "N3–C(l) 2.85", "C1–C(l) 2.86"], "structure_Å": "C1 0.00 0.00 1.35; H2 -0.15 -0.01 2.44; N3 0.74 1.72 1.13; Ru(s) 0.64 -1.21 -0.06; Ru(s) -0.77 1.14 -0.10; Ru(s) 2.00 1.06 -0.16; Ru(s) 0.64 3.41 -0.04; C(l) 1.97 4.18 1.21; C(l) -2.09 2.01 1.19; C(l) 0.74 -2.76 1.21"}}, "doubts": ["The barrier to getting through the layer from the gas has no estimate here, and may be what limits this step."], "run_times": ["a search for a fragment's layers with the learned potential PET-MAD (104 atoms): 704 s on 16 vCPUs (AMD EPYC).", "anneals by molecular dynamics, and relaxations with a learned potential, and not DFT (84 atoms): 109 s on one shared H100.", "relaxations with a learned potential, and not DFT (84 atoms): 1 s on one shared H100.", "rev-vdW-DF2 relaxation of a slab in our DFT code, 4 runs (84 atoms): 39 to 47 s each on 16 vCPUs (AMD EPYC).", "rev-vdW-DF2 single point on a slab in our DFT code, with a search for lower electronic states, 3 runs (84 to 87 atoms): 26 to 705 s each on 16 vCPUs (AMD EPYC, Intel Xeon).", "a search for a fragment's poses with the learned potential PET-MAD (67 atoms): 75 s on 16 vCPUs (AMD EPYC).", "a search for a step's saddles with the learned potential PET-MAD, 2 runs (67 to 87 atoms): 392 to 869 s each on 16 vCPUs (AMD EPYC, Intel Xeon).", "a search for a fragment's poses among spectators with the learned potential PET-MAD (87 atoms): 175 s on 16 vCPUs (AMD EPYC).", "rev-vdW-DF2 search for a saddle and its ends in our DFT code, with the learned potential PET-MAD choosing the steps (87 atoms): 937 s on 16 vCPUs (Intel Xeon).", "r²SCAN+rVV10 single point on a slab in our DFT code, with a search for lower electronic states, 2 runs (84 to 87 atoms): 123 to 126 s each on 16 vCPUs (AMD EPYC).", "optB88-vdW single point on a slab in our DFT code, with a search for lower electronic states, 2 runs (84 to 87 atoms): 40 to 147 s each on 16 vCPUs (AMD EPYC, Intel Xeon).", "RPBE single point on a slab in our DFT code, with a search for lower electronic states, 2 runs (84 to 87 atoms): 27 to 45 s each on 16 vCPUs (AMD EPYC).", "rev-vdW-DF2 force constants of an adsorbate by finite differences in our DFT code (87 atoms): 455 s on 16 vCPUs (Intel Xeon)."]}